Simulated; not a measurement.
{"material": "amorphous Ti₅₄Hf₄₆ oxide", "family": "amorphous high-κ oxides", "design": {"base": "Hf", "second": "Ti", "second_percent": 54, "third": null, "third_percent": 0, "fourth": null, "fourth_percent": 0, "nitrogen": 0}, "nominal_atomic_percent": {"Hf": 15.33, "O": 66.67, "Ti": 18.0}, "method": "One cell of this glass, which learned potentials quenched from the melt and DFT then relaxed. One cell's values scatter about the glass's. Springs kept the hot anions from pairing. So fast a quench leaves more disorder than a real glass has, and the composition may really crystallise or unmix. VASP then calculated the cells in r²SCAN+rVV10 at one k-point, without spin. A cell counts as relaxed if no force is over 0.15 eV/Å. A learned potential proposes how the ions follow a strain or a field, and directions in which it slides are pinned. That can leave one cell's modulus a fifth too high. The moduli are Voigt's averages, an upper bound. Neighbours are counted within 1.32 times the cation's usual distance to its three nearest anions, and their means are over the cations. The mean bond length averages each kind of bond's median. The formation energy is from the elements' crystals and molecules, whose runs had their own cutoff and k-meshes, with no correction. The electrons' responses are plain r²SCAN's. The spectrum is of independent electrons on a finer mesh, with the empty bands raised by HSE06's shift. Tauc's line is fitted where α is 30,000 to 200,000 per cm, and no gap is given where it ends well below the cells' lowest transitions. The index is at 633 nm, from ε∞ in a finite field, with that spectrum's dispersion.", "check_against_measurements": {"summary": "Against measurements on dense films and bulk glasses of oxides and oxynitrides, this method's mean error, and its root-mean-square error in a change, were: density 1% low and 5% (45 cases); Young's modulus 18% low and 21% (29 cases); index 1% high and 3% (34 cases); dielectric constant κ 3% low and 37% (76 cases); Tauc gap 13% low and 23% (31 cases, and 1 with no value). Over amorphous materials of all sorts, they were 1% high and 2% for 50 bond lengths, and 1% high and 13% for 53 coordination numbers. No formation energy or thermal conductivity was compared.", "properties": {"density": {"bar": "met", "least_change_taken_as_resolved": "12%"}, "Young's modulus": {"bar": "missed, with an error in a change of 21% (23% among films), against a bar of 11% and 64% for predicting no change", "least_change_taken_as_resolved": "26%"}, "refractive index": {"bar": "missed, with an error in a change of 4.1% among films, against a bar of 3.5% and 19% for predicting no change", "least_change_taken_as_resolved": "7%"}, "dielectric constant κ": {"bar": "missed, with an error in a change of 37% (45% among films), against a bar of 15% and 90% for predicting no change", "least_change_taken_as_resolved": "57%"}, "Tauc gap": {"bar": "missed, with an error in a change of 23%, against a bar of 9% and 39% for predicting no change", "least_change_taken_as_resolved": "26%"}, "mean bond length": {"bar": "missed, with an error in a change of 2.7% among films, against a bar of 2% and 22% for predicting no change", "least_change_taken_as_resolved": "4%"}, "mean coordination number": {"bar": "missed, with an error in a change of 13% (15% among films), against a bar of 10% and 69% for predicting no change", "least_change_taken_as_resolved": "17%"}}}, "atoms_in_the_cell": {"Hf": 15, "O": 66, "Ti": 18}, "density_g_per_cm3": 6.504, "youngs_modulus_gpa": 127.946, "mean_coordination": 6.03, "mean_bond_length_angstrom": 2.02, "formation_energy_ev_per_atom": -3.485, "bulk_modulus_gpa": 116.513, "shear_modulus_gpa": 48.576, "failures": [], "structure_from_the_learned_potential": {"cubic_cell_side_angstrom": 10.563, "positions_angstrom": {"Hf": [[0.913, 1.841, 6.337], [0.981, 9.323, 7.779], [2.758, 4.198, 5.196], [4.772, 1.731, 5.139], [6.62, 8.009, 8.384], [4.996, 9.71, 2.977], [9.803, 6.624, 10.027], [10.051, 0.798, 2.591], [1.193, 4.361, 2.263], [1.955, 8.809, 1.078], [8.597, 4.074, 2.069], [8.304, 9.39, 5.018], [2.039, 10.165, 4.383], [9.55, 7.249, 2.734], [5.828, 4.535, 7.536]], "O": [[9.575, 2.662, 6.134], [9.115, 7.415, 4.695], [7.702, 0.708, 5.345], [4.92, 4.986, 9.404], [4.041, 7.3, 5.328], [2.558, 5.922, 8.603], [4.558, 3.639, 4.249], [8.167, 3.879, 4.175], [5.101, 1.069, 7.029], [9.75, 2.49, 9.665], [6.28, 3.047, 5.85], [1.406, 9.857, 9.689], [6.577, 10.302, 1.657], [6.419, 7.288, 10.289], [8.202, 1.824, 2.404], [2.143, 4.944, 0.623], [6.412, 8.758, 4.334], [4.401, 10.512, 9.068], [9.963, 5.499, 6.412], [4.78, 5.255, 1.138], [4.725, 2.397, 0.838], [0.389, 0.794, 4.622], [5.482, 1.184, 3.32], [3.686, 10.451, 1.522], [6.631, 5.532, 5.751], [9.73, 9.152, 6.603], [6.932, 9.695, 9.489], [10.332, 2.906, 2.146], [9.185, 9.552, 3.217], [10.463, 4.981, 9.09], [1.325, 10.388, 2.438], [1.909, 1.845, 10.472], [10.002, 0.332, 0.671], [0.85, 3.551, 4.656], [8.707, 8.027, 0.903], [2.006, 6.059, 6.007], [4.05, 4.628, 6.679], [7.581, 4.201, 0.059], [8.398, 7.01, 8.486], [6.49, 3.726, 2.288], [7.819, 3.852, 7.758], [7.674, 1.286, 8.057], [5.566, 6.111, 3.709], [0.269, 7.346, 7.98], [10.146, 5.297, 3.453], [1.002, 7.518, 2.659], [2.889, 8.409, 7.654], [9.932, 5.453, 1.119], [5.684, 2.856, 8.871], [2.434, 2.72, 2.514], [5.407, 9.016, 6.994], [1.406, 8.481, 5.136], [7.495, 7.972, 6.462], [7.798, 6.039, 2.368], [6.966, 1.678, 10.495], [2.83, 2.119, 5.401], [0.655, 7.695, 0.127], [0.22, 0.761, 7.957], [2.472, 5.416, 3.543], [1.512, 3.631, 7.135], [5.74, 8.092, 1.917], [5.335, 6.625, 7.559], [4.047, 10.348, 4.788], [3.365, 7.584, 0.375], [2.164, 0.027, 6.599], [3.18, 8.566, 3.147]], "Ti": [[9.795, 4.314, 5.029], [6.558, 1.6, 1.806], [9.322, 7.283, 6.759], [2.295, 7.225, 4.122], [7.082, 8.799, 0.585], [3.09, 1.646, 1.25], [5.882, 7.278, 5.411], [0.4, 1.02, 9.875], [4.024, 10.061, 7.34], [5.67, 3.837, 0.13], [5.94, 0.972, 8.915], [6.259, 4.372, 4.242], [8.1, 2.859, 9.308], [3.422, 6.707, 7.103], [0.942, 5.277, 7.742], [6.031, 6.329, 1.949], [7.857, 2.138, 6.443], [3.397, 5.888, 10.383]]}}, "structure_relaxed_by_dft": {"cubic_cell_side_angstrom": 10.547, "positions_angstrom": {"Hf": [[0.911, 1.828, 6.327], [0.976, 9.288, 7.757], [2.744, 4.18, 5.181], [4.775, 1.731, 5.133], [6.607, 7.991, 8.375], [4.987, 9.703, 2.963], [9.777, 6.611, 10.023], [10.047, 0.8, 2.59], [1.182, 4.357, 2.261], [1.96, 8.793, 1.077], [8.584, 4.068, 2.057], [8.289, 9.379, 5.009], [2.045, 10.152, 4.381], [9.537, 7.244, 2.734], [5.809, 4.526, 7.525]], "O": [[9.555, 2.655, 6.127], [9.103, 7.397, 4.702], [7.667, 0.703, 5.347], [4.91, 4.972, 9.388], [4.029, 7.277, 5.312], [2.552, 5.913, 8.593], [4.552, 3.643, 4.244], [8.143, 3.892, 4.164], [5.128, 1.038, 7.015], [9.763, 2.487, 9.648], [6.265, 3.05, 5.851], [1.414, 9.83, 9.67], [6.572, 10.303, 1.65], [6.407, 7.279, 10.286], [8.197, 1.81, 2.428], [2.159, 4.905, 0.62], [6.404, 8.757, 4.32], [4.395, 10.483, 9.054], [9.933, 5.48, 6.412], [4.796, 5.243, 1.132], [4.682, 2.394, 0.836], [0.377, 0.792, 4.614], [5.466, 1.19, 3.313], [3.684, 10.418, 1.506], [6.61, 5.532, 5.745], [9.708, 9.14, 6.589], [6.928, 9.687, 9.466], [10.312, 2.897, 2.149], [9.175, 9.526, 3.211], [10.437, 4.964, 9.083], [1.339, 10.385, 2.432], [1.892, 1.841, 10.469], [9.982, 0.318, 0.668], [0.841, 3.536, 4.634], [8.695, 8.011, 0.899], [1.993, 6.04, 5.995], [4.033, 4.64, 6.661], [7.591, 4.214, 0.058], [8.386, 7.006, 8.473], [6.478, 3.692, 2.264], [7.798, 3.862, 7.757], [7.672, 1.305, 8.065], [5.587, 6.127, 3.675], [0.269, 7.32, 7.958], [10.134, 5.302, 3.457], [0.999, 7.527, 2.654], [2.88, 8.39, 7.631], [9.945, 5.438, 1.13], [5.625, 2.843, 8.837], [2.425, 2.714, 2.535], [5.387, 8.971, 6.963], [1.404, 8.467, 5.149], [7.48, 7.965, 6.45], [7.798, 6.021, 2.352], [6.931, 1.742, 10.489], [2.832, 2.107, 5.406], [0.66, 7.673, 0.118], [0.211, 0.738, 7.94], [2.458, 5.411, 3.536], [1.502, 3.624, 7.11], [5.743, 8.104, 1.913], [5.326, 6.608, 7.564], [4.049, 10.338, 4.782], [3.373, 7.557, 0.398], [2.161, 0.024, 6.584], [3.172, 8.564, 3.16]], "Ti": [[9.778, 4.312, 5.021], [6.551, 1.621, 1.824], [9.302, 7.272, 6.735], [2.286, 7.212, 4.127], [7.08, 8.813, 0.587], [3.062, 1.632, 1.27], [5.87, 7.284, 5.388], [0.407, 0.993, 9.857], [4.013, 10.027, 7.328], [5.661, 3.798, 0.123], [5.92, 0.985, 8.886], [6.242, 4.398, 4.231], [8.123, 2.875, 9.303], [3.424, 6.681, 7.085], [0.939, 5.265, 7.742], [6.041, 6.342, 1.887], [7.84, 2.14, 6.44], [3.398, 5.865, 10.366]]}}, "run_times": ["melt and quench on the learned potential PET-MAD-S 1.6 (with VASP's single points, to correct its pressure), 6 runs (99 to 102 atoms): 3,297 to 8,407 s each on 4 vCPUs (AMD EPYC, Intel Xeon).", "r²SCAN+rVV10 relaxation in VASP, 6 runs (99 to 102 atoms): 673 to 5,756 s each on 16 vCPUs (AMD EPYC, Intel Xeon).", "r²SCAN response to a field in VASP, 4 runs (99 to 102 atoms): 884 to 3,103 s each on 16 vCPUs (AMD EPYC, Intel Xeon).", "r²SCAN+rVV10 force constants in VASP, 4 runs (99 to 102 atoms): 739 to 3,697 s each on 16 vCPUs (AMD EPYC, Intel Xeon).", "r²SCAN+rVV10 elastic constants in VASP, 6 runs (99 to 102 atoms): 1,170 to 3,467 s each on 16 vCPUs (AMD EPYC, Intel Xeon).", "HSE06 levels in VASP, 4 runs (99 to 102 atoms): 191 to 273 s each on 16 vCPUs (AMD EPYC, Intel Xeon).", "r²SCAN optical spectrum in VASP, 4 runs (99 to 102 atoms): 510 to 1,202 s each on 16 vCPUs (AMD EPYC, Intel Xeon)."]}